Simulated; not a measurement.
{"formula": "GdNi12B6", "space_group": "R-3m", "property": "Mössbauer parameters", "of": {"nucleus": "155Gd"}, "method": {"name": "r²SCAN", "program": "dft", "known_error": "In our tests its isomer shifts missed 17 measured ones by 0.02 mm/s on average, of a range of 0.7."}, "notes": ["The parameters are for atoms at rest. Velocities are for the γ ray of 86.5 keV. The coupling is eQVzz, for the ground level's tabulated quadrupole moment Q of +1270 mb (Stone, IAEA, INDC(NDS)-0833, 2021).", "The isomer shift is against a source in SmPd₃, from the density at the nucleus by a straight line that is fitted to the measured shifts of 17 sites. Thirteen of those sites are in closely related silicides, and none is in an oxide. In our tests on three metals, Vzz was 0.4 to 1.6 times the measured one.", "Spin–orbit coupling is left out, which can move the gradients at and beside Gd. In our tests it moved some heavy elements' by next to nothing, and Bi's in Bi₂Se₃ by over half.", "The gradients are those of the magnetic state, whose order, uneven filling of the orbitals or slight distortion can give a site a gradient or an asymmetry that the structure's symmetry forbids.", "The remaining notes are on the crystal's structure and ground state.", "r²SCAN can choose the wrong magnetic order in a metal."], "caution": "The crystal's structure or ground state is in some doubt; see the notes after the results.", "values": {"sites": {"Gd": {"isomer_shift_mm_per_s": 0.52, "quadrupole_coupling_mm_per_s": -2.13, "Vzz_1e21_V_per_m2": -4.83, "asymmetry": 0, "Vzz_axis": "along c"}}}, "structure": {"cell": {"a": 9.431, "c": 7.324}, "sites": [["Gd", "3a", 0, 0, 0], ["Ni", "18g", 0.3692, 0, 0.5], ["Ni", "18h", 0.0891, 0.9109, 0.3657], ["B", "18h", 0.1447, 0.8553, 0.621]], "relaxed_in": "r²SCAN", "starting_structure": "a calculated one from the Materials Project"}, "ground_state": {"method": "r²SCAN", "program": "dft", "energy_above_hull_meV_per_atom": 0, "magnetic_order": "antiferromagnetic", "kind_of_order_is_decided_in_this_method": false}, "notes_on_the_results": {"notes": ["No hyperfine field is given, since in our tests at Eu and Gd its contact part was 3 to 8 times the whole measured field.", "The remaining notes are on the crystal's structure and ground state.", "The magnetic order is undecided, since the lowest states are too close to rank with confidence."]}, "run_times": {"this_property": ["r²SCAN single point with electric field gradients, 2 runs (38 atoms, spin-polarised): 55 s (175 k-points) and 89 s (7×7×7 k-mesh) on 16 vCPUs (AMD EPYC)."]}}